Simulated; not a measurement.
{"formula": "C19H20O", "space_group": "Cmc2_1", "property": "point defect", "of": {"defect": "S on O's site"}, "method": {"name": "r²SCAN+rVV10 supercell at one k-point, searched from several starting structures in PBEsol, corrected for its size, and set against HSE06's band edges", "program": "VASP 6.6.1, with our DFT code for the band edges and the permittivity, and pydefect 0.10.1 for the correction"}, "notes": ["Charges from +4 to −2 were calculated, in a supercell of 160 atoms whose images lie 12.3 Å apart. There, at one mean-value k-point, away from Γ, VASP relaxed 23 defect structures with PBEsol, and then, with r²SCAN+rVV10, the best at each charge that the defect held. A relaxation stops, often at its first step in the second functional, once it is predicted to gain under 4 meV more in the first or 8 meV in the second, and that gain is counted. One that runs out of steps may have up to 50 meV left. The size correction (after Kumagai and Oba) uses a static permittivity of 2.7 to 3.9 by axis.", "An electron that might trap itself beside it wasn't sought. Only the nearest neighbours are listed, so longer bonds may be left out.", "The remaining notes are on the crystal's structure and ground state.", "In a crystal of molecules, the gap in r²SCAN+rVV10 was typically 35 to 45% narrower than by G₀W₀ in our tests."], "caution": "Some of these results are doubtful; see the notes after them.", "structure": {"cell": {"a": 13.526, "b": 14.812, "c": 7.113}, "sites": [["C", "4a", 0, 0.1376, 0], ["C", "4a", 0, 0.1933, 0.1802], ["C", "4a", 0, 0.1878, 0.8101], ["C", "4a", 0, 0.2919, 0.7933], ["C", "4a", 0, 0.3194, 0.5855], ["C", "8b", 0.0538, 0.394, 0.0352], ["C", "8b", 0.087, 0.3336, 0.8963], ["C", "8b", 0.092, 0.0769, 1.0014], ["C", "8b", 0.1211, 0.4402, 0.1473], ["C", "8b", 0.1871, 0.3198, 0.8663], ["C", "8b", 0.2215, 0.4259, 0.1174], ["C", "8b", 0.2546, 0.3668, 0.9782], ["H", "4a", 0, 0.147, 0.2999], ["H", "4a", 0, 0.3929, 0.5741], ["H", "8b", 0.0654, 0.2358, 0.1929], ["H", "8b", 0.0653, 0.2931, 0.5145], ["H", "8b", 0.0926, 0.0324, 0.8796], ["H", "8b", 0.0897, 0.0349, 0.127], ["H", "8b", 0.0968, 0.4861, 0.2567], ["H", "8b", 0.1603, 0.1164, 1.0032], ["H", "8b", 0.1666, 0.1427, 0.4582], ["H", "8b", 0.2129, 0.2733, 0.7588], ["H", "8b", 0.2255, 0.0387, 0.704], ["O", "4a", 0, 0.1428, 0.6672]], "relaxed_in": "r²SCAN+rVV10", "starting_structure": "a measured one from the Crystallography Open Database"}, "values": {"stable_charges": null, "transition_levels": null, "formation_energy_with_fermi_level_at_valence_band_top_eV": null, "formation_energy_with_fermi_level_in_mid_gap_eV": null}, "ground_state": {"method": "r²SCAN+rVV10", "program": "our DFT code", "energy_above_hull_meV_per_atom": 128, "magnetic_order": "none"}, "notes_on_the_results": {"notes": ["The band edges are HSE06's, by our DFT code, 4.4 eV apart. Aligned by the mean electrostatic potential, HSE06's valence-band top lies 0.31 eV below r²SCAN+rVV10's, and its conduction-band bottom 0.36 eV above r²SCAN+rVV10's, whose gap is 3.71 eV with the supercell's settings. Unless it is said below, a deep level stays put while those edges move, so its depth changes by that edge's shift.", "The defect's levels aren't settled, since the perfect crystal itself may gain by the distortion that the defect sets off.", "What follows is what came out all the same, and none of it is settled. As the Fermi level rises through the gap, the defect's charge goes from 0 to −1. (0/−1) lies 3.92 eV above the valence-band top and 0.45 eV below the conduction-band bottom.", "At a charge of 0, it has 1 C at 1.63 Å, where O had 1 C at 1.22 Å, and lies 0.3 Å off the site. At a charge of −1, with one unpaired electron and 54% of the atoms' spin on one C, it has 1 C at 1.71 Å, where O had 1 C at 1.22 Å, and lies 0.4 Å off the site.", "Formation energy, not settled: 0.29 eV with the Fermi level in mid-gap (0.29 eV at the valence-band top and −0.16 eV at the conduction-band bottom), with chemical potentials, counted from the elements at 0 K, of 0.00 eV for S and −2.56 eV for O, in equilibrium with elemental C, elemental S, solid CH₄ from the Materials Project and solid H₂O from the Materials Project. By these energies the crystal can't form from H₂ and O₂ at 1000 K and 1 bar (−0.71 eV for H and −1.10 eV for O), so, of the growths that its competing phases allow, the one that needs the least of those gases is taken, whether or not it is the best. Where the energy is below zero, the defect would form until it had moved the Fermi level. These energies put the crystal 128 meV per atom above its competing phases of other formulas, so it is taken as level with them, which narrows the chemical potentials' range or fixes them.", "At a charge of −1 the defect can capture a hole from the valence-band top, which frees 3.92 eV. Its luminescence isn't settled, since its levels aren't, so these numbers are only for information. The atoms then move, by 1.5 amu^½ Å in mass-weighted distance, and give 0.25 eV to phonons, so the emission peaks at 3.67 eV. Of that relaxation, 0.06 eV is the correction for the cell's size, mostly for the ions' polarisation beyond it. The motion and its forces are only those within the cell. By the forces that set off that motion, the phonons' mean energy is 101 meV, and so the Huang–Rhys factor is 2.5. That makes the band 0.38 eV wide at half its height in the cold, and 0.38 eV at 300 K. The two states' parabolas cross 13.4 eV up, which is the classical barrier to capture without light. Any error in HSE06's gap passes into these energies.", "The remaining notes are on the crystal's structure and ground state.", "Its volume ends 7% smaller than in the measured structure from which it began. The calculation leaves out thermal and zero-point expansion."], "on_the_method": {"known_error": "This sort of defect wasn't checked systematically, but donors' levels deeper than 0.1 eV were 0.4 eV from measured ones on average, and anion vacancies' 0.6 eV; formation energies were 0.5 eV off for Schottky and Frenkel pairs, nearly all in halides, and a like calculation of neutral oxygen vacancies was 0.8 eV off."}}, "run_times": {"this_property": ["Our DFT code, r²SCAN single point, 2 runs (80 atoms): 11 s (16 k-points) and 26 s (54 k-points) on 16 vCPUs (AMD EPYC).", "Our DFT code, r²SCAN single point with band energies, 3 runs (80 atoms): from 16 s (16 k-points, bands at 28 k-points) to 32 s (16 k-points, bands at 41 k-points) on 16 vCPUs, summing to 75 s.", "Our DFT code, HSE06 single point with band energies (80 atoms, 8 k-points, bands at 3 k-points): 2.8 min on 32 vCPUs (AMD EPYC).", "Our DFT code, r²SCAN DFPT Γ-point phonons, permittivity and Born charges with their ground state (80 atoms, 16 k-points, further k-points of its own for the field's response): 3.1 min on 16 vCPUs (AMD EPYC).", "pydefect, finite-size charge corrections, 28 runs: 2 to 4 s each on 4 vCPUs, summing to 61 s.", "Its runs, timed or not, include those on the perfect crystal, and any on an element, but not those behind its hull of competing phases."]}}